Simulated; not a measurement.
{"formula": "BaBiBS4", "space_group": "C2/m", "property": "point defect", "of": {"defect": "K on Ba's site"}, "method": {"name": "r²SCAN supercell at one k-point, searched from several starting structures in PBEsol, corrected for its size, and set against HSE06's band edges", "program": "VASP 6.6.1, with our DFT code for the band edges and the permittivity, and pydefect 0.10.1 for the correction", "known_error": "Twenty-four acceptors' levels were 0.26 eV from measured ones on average, and mostly too deep; formation energies were 0.5 eV off for Schottky and Frenkel pairs, nearly all in halides, and a like calculation of neutral oxygen vacancies was 0.8 eV off."}, "notes": ["Only the nearest neighbours are listed, so longer bonds may be left out. In such a compound of Bi, HSE06's gap may be too wide as well as too narrow, and the levels' depths err with it. The edges' error also passes into the formation energies of charged states, and of those with a shallow or localised carrier.", "The remaining notes are on the crystal's structure and ground state.", "Without spin–orbit coupling, the gap in r²SCAN of a compound of Pb, Bi or Po can be far wider than the real one, as it is in PbTe and Bi₂Te₃.", "With spin–orbit coupling a gap in r²SCAN is usually too narrow, so it needn't be nearer the real one than the gap without."], "caution": "Some of these results are doubtful; see the notes after them.", "values": {"host_band_gap_eV": 2.79, "stable_charges": [-1], "further_charges_may_be_stable": true, "transition_levels": [], "formation_energy_with_fermi_level_at_valence_band_top_eV": {"-1": 1.29}, "formation_energy_with_fermi_level_in_mid_gap_eV": -0.1, "growth_for_these_energies": {"favours_the_defect": "most", "chemical_potentials_from_elements_at_0_K_eV": {"K": -2.64, "Ba": -5.18}, "in_equilibrium_with": ["solid BaB₂S₄ from the Materials Project", "solid KBS₂ from the Materials Project", "solid K₂B₂S₇ from the Materials Project", "solid K₂Bi₈S₁₃ (structure by analogy)"]}}, "structure": {"cell": {"a": 15.173, "b": 6.269, "c": 7.676, "beta": 101.29}, "sites": [["Ba", "4i", 0.1805, 0, 0.1905], ["Bi", "4i", 0.4515, 0, 0.2419], ["B", "4i", 0.1041, 0, 0.656], ["S", "4i", 0.0348, 0, 0.82], ["S", "4i", 0.3397, 0, 0.9546], ["S", "8j", 0.1395, 0.2477, 0.5708]], "relaxed_in": "r²SCAN", "starting_structure": "a measured one from the Crystallography Open Database"}, "ground_state": {"method": "r²SCAN", "program": "our DFT code", "energy_above_hull_meV_per_atom": 0, "magnetic_order": "none"}, "notes_on_the_results": {"notes": ["Charges from +1 to −1 were calculated, in a supercell of 56 atoms whose images lie 9.9 Å apart. There, at one mean-value k-point, away from Γ, VASP relaxed eight defect structures with PBEsol, and then, with r²SCAN, the best at each charge that the defect held. A relaxation stops, often at its first step in the second functional, once it is predicted to gain under 4 meV more in the first or 8 meV in the second, and that gain is counted. One that runs out of steps may have up to 50 meV left. The size correction (after Kumagai and Oba) uses a static permittivity taken as 8 to over 200 by axis. In our DFT code's perturbation theory with r²SCAN a polar vibration is too near zero in frequency to fix the permittivity, and that vibration is taken as real and very soft.", "Aligned by the mean electrostatic potential, HSE06's valence-band top lies 0.34 eV below r²SCAN's, and its conduction-band bottom 0.11 eV above r²SCAN's, whose gap is 2.34 eV with the supercell's settings. These values leave out spin–orbit coupling, which narrows the ground state's gap by 0.31 eV. Unless it is said below, a deep level stays put while those edges move, so its depth changes by that edge's shift.", "It isn't known whether the defect can turn positive.", "At a charge of −1, it has 9 S at 3.26 to 3.69 Å and 1 B at 3.97 Å, where Ba had 9 S at 3.24 to 3.47 Å and 1 B at 3.97 Å. At a charge of 0 the defect has the localised hole. 28% of its orbital is on one S, with 55% in all on three more S, up to 6.3 Å away. The first S's bond to B, of 1.82 Å, shortens by 0.02 Å, its bond to Bi, of 2.66 Å, lengthens by 0.56 Å, and its 2 bonds to Ba, of 3.33 to 3.41 Å, shorten by between 0.00 and 0.10 Å. The S moves 0.27 Å relative to those neighbours.", "The following capture's numbers are only for information, and aren't settled, since the energy of one of its two charges isn't. At a charge of 0 the defect can capture an electron from the conduction-band bottom, which frees 2.26 eV. The atoms then move, by 10.9 amu^½ Å in mass-weighted distance, and give 0.89 eV to phonons, so the emission peaks at 1.37 eV. Of that relaxation, 0.28 eV is the correction for the cell's size, mostly for the ions' polarisation beyond it. The motion and its forces are only those within the cell. By the forces that set off that motion, the phonons' mean energy is 30 meV, and so the Huang–Rhys factor is 29. That makes the band 0.39 eV wide at half its height in the cold, and 0.53 eV at 300 K. The two states' parabolas cross 0.53 eV up, which is the classical barrier to capture without light. Any error in HSE06's gap passes into these energies.", "A hole traps itself beside it by 0.52 eV, and in the perfect crystal by 0.67 eV, so the defect hardly binds it, and the energy and levels at a charge of 0 aren't counted.", "These numbers aren't settled, and are only for information. With the Fermi level at the valence-band top, the formation energy came out at 0.77 eV at a charge of 0. A localised carrier's energy is from an orbital of the distorted cell without it, and moves with its band edge from r²SCAN to HSE06. Counted from the valence-band top, the runs put the level (0/−1) at 0.52 eV.", "With the Fermi level less than 1.50 eV below the conduction-band bottom its energy is below zero, so it would form until it had pushed the Fermi level back."]}, "run_times": {"this_property": ["Our DFT code, r²SCAN single point (14 atoms, 30 k-points): 9 s on 4 vCPUs (AMD EPYC).", "Our DFT code, HSE06 single point with band energies (14 atoms, 30 k-points, bands at 5 k-points): 3.0 min on 16 vCPUs (AMD EPYC).", "Our DFT code, r²SCAN single point with band energies (14 atoms, 64 k-points, bands at 4 k-points): 15 s on 4 vCPUs (AMD EPYC).", "Our DFT code, r²SCAN DFPT Γ-point phonons, permittivity and Born charges with their ground state (14 atoms, 48 k-points, further k-points of its own for the field's response): 59 s on 16 vCPUs (AMD EPYC).", "Our DFT code, r²SCAN DFPT Γ-point phonons with their ground state (14 atoms, 192 k-points): 82 s on 16 vCPUs (AMD EPYC).", "pydefect, finite-size charge corrections, 16 runs: 2 to 5 s each on 4 vCPUs, summing to 55 s.", "Its runs, timed or not, include those on the perfect crystal, and any on an element, but not those behind its hull of competing phases."]}}